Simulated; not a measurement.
{"formula": "Ca11(CN2)2N6", "space_group": "P4_2/mnm", "property": "band gap under pressure", "method": {"name": "r²SCAN, from cells of slightly less and more volume with the shape and atoms relaxed, at 0 K", "program": "dft", "known_error": "In our tests of r²SCAN on nine mostly stiff crystals without moments, the gap's dE/d ln V was on average 1.0 eV from the measured one and its dE/dP 7 meV per GPa, though a soft crystal's error per GPa can be many times that."}, "notes": ["The remaining notes are on the crystal's structure and ground state.", "The gap in r²SCAN is typically 20 to 30% too narrow, by our tests."], "caution": "Some of these results are doubtful; see the notes after them.", "structure": {"cell": {"a": 14.449, "c": 3.594}, "sites": [["Ca", "2a", 0, 0, 0], ["Ca", "4f", 0.1671, 0.1671, 0], ["Ca", "8i", 0.1188, 0.6072, 0], ["Ca", "8i", 0.2953, 0.4801, 0], ["C", "4g", 0.1838, 0.8162, 0], ["N", "4g", 0.1234, 0.8766, 0], ["N", "4g", 0.2438, 0.7562, 0], ["N", "4g", 0.4103, 0.5897, 0], ["N", "8i", 0.0283, 0.3109, 0]], "relaxed_in": "r²SCAN", "starting_structure": "a calculated one from the Materials Project"}, "values": {"gap_slope_with_pressure_meV_per_GPa": 11.0, "gap_slope_with_log_volume_eV": -0.83, "least_direct_gap_slope_with_log_volume_eV": -0.83, "hydrostatic_bulk_modulus_GPa": 75.5}, "ground_state": {"method": "r²SCAN", "program": "dft", "energy_above_hull_meV_per_atom": 3, "band_gap_eV": 1.14, "magnetic_order": "none"}, "notes_on_the_results": {"notes": ["With 2% less and more volume (steps of 0.02 in ln V), and the shape and atoms relaxed, the pressure changes by +1.57 and −1.45 GPa, which is a bulk modulus of 75.5 GPa. Each 1% of volume changes a by 0.36% and c by 0.28%.", "The r²SCAN gap changes by +16 meV when squeezed and by −17 meV when stretched, so dE/d ln V is −0.83 eV and dE/dP is 11.0 meV per GPa.", "The gap stays direct, so the least direct gap has nearly the same slope.", "A slope of under 1 eV in the volume is within the method's error, so even its sign is unsure."]}, "run_times": {"this_property": ["r²SCAN relaxation in a fixed cell, 5 runs (46 atoms, 48 k-points): from 27 s (1 step) to 53 s (5 steps) on 16 vCPUs (AMD EPYC), summing to 3.2 min.", "r²SCAN single point with band energies, 3 runs (46 atoms, 16 k-points, bands at 19 k-points): 22 to 24 s each on 16 vCPUs (AMD EPYC), summing to 69 s.", "Together these used 70 vCPU-minutes."]}}